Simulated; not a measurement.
{"formula": "RbTlSiSeS2", "space_group": "C2/m", "property": "refractive index and optical absorption", "method": {"name": "r²SCAN+rVV10 by independent particles, moved to HSE06's gap, without excitons, local fields, phonons or spin–orbit coupling", "program": "dft", "known_error": "In our tests on 54 crystals with direct gaps over 1.2 eV, it missed the refractive index measured below the gap by 3% on average, while Abbe numbers were about a quarter too high, and absorption near the edge was often only half the measured."}, "notes": ["If p, d or f levels of Tl form a band edge, spin–orbit coupling mixes them, which can brighten a weak or forbidden transition, though not one that parity forbids, and can shrink the spread between polarisations.", "The onsets share the error of HSE06's gap. In our tests on 150 semiconductors to which it gave 1 to 4 eV, HSE06 missed the measured gap by 0.3 eV on average, and was up to about 1 eV too narrow in ionic ones.", "Coordinates of k are in the reciprocal axes of the conventional cell.", "The remaining notes are on the crystal's structure and ground state.", "The gap in r²SCAN+rVV10 is typically 20 to 30% too narrow, by our tests."], "caution": "Some of these results are doubtful; see the notes after them.", "values": {"refractive_index_at_long_wavelengths": 2.27, "electronic_permittivity": 5.14, "refractive_index_at_589_nm": 2.41, "refractive_index_at_589_nm_by_polarisation": {"at 20° from a": 2.33, "along b": 2.41, "at 55° from c": 2.48}, "birefringence_at_long_wavelengths": 0.12, "birefringence_at_589_nm": 0.155, "abbe_number": 11, "onset_of_direct_absorption_at_1_per_μm_eV": 3.19, "onset_above_band_gap_eV": 0.34, "onset_of_direct_absorption_at_10_per_μm_eV": 3.54, "direct_absorption_at_589_nm_per_μm": 0, "efficiency_of_an_ideal_solar_cell_0.5_μm_thick_by_direct_absorption_percent": 2.5}, "structure": {"cell": {"a": 13.039, "b": 6.767, "c": 9.55, "beta": 125.17}, "sites": [["Rb", "4i", 0.2158, 0, 0.8345], ["Tl", "4i", 0.4018, 0, 0.6076], ["Si", "4i", 0.1127, 0, 0.1782], ["Se", "4i", 0.1068, 0, 0.4069], ["S", "4g", 0, 0.2387, 0], ["S", "4i", 0.2933, 0, 0.2364]], "relaxed_in": "r²SCAN+rVV10", "starting_structure": "a calculated one from the Open Quantum Materials Database"}, "ground_state": {"method": "r²SCAN+rVV10", "program": "dft", "energy_above_hull_meV_per_atom": 2, "magnetic_order": "none"}, "notes_on_the_results": {"notes": ["Every transition is moved up by 0.41 eV, which makes the least direct gap 3.15 eV, as in HSE06. The band gap in HSE06 is 2.85 eV, and without phonons nothing is absorbed between the two.", "The transition across r²SCAN+rVV10's least direct gap, at the zone-boundary point k = (0.5, 0.5, 0), is forbidden or nearly so: its Kane energy 2|p|²/m is under 0.01 eV. The first transition at that point whose mean Kane energy is 1 eV or more lies 0.39 eV higher.", "Some polarisation reaches 1 per μm at 3.16 eV, and at 3.38 eV all of them do, a spread of 0.22 eV. The first polarisation lies along b and the last at 16° from a, 90° apart.", "Up to 10 eV, the mean ε₂, smoothed by 0.1 eV, has peaks of 6.1 at 5.1 eV and 7.4 at 7.7 eV.", "Sunlight (AM1.5G) offers 2.7 mA/cm² above the band gap of 2.85 eV, of which a film 500 nm thick on a mirror, with no reflection at its front, absorbs 1.1 by direct transitions. With only the radiative loss of a perfect absorber with that gap, a film's efficiency would be 2.5%.", "Spin–orbit coupling, which is left out, narrows the least direct gap by 0.18 eV, and may move the onsets by as much."]}, "run_times": {"this_property": ["HSE06 single point with band energies (12 atoms, 36 k-points, bands at 6 k-points): 21 s on 16 vCPUs (AMD EPYC).", "r²SCAN+rVV10 single point with independent-particle optics (12 atoms, 48 k-points, 116 bands, k·p interpolation between the k-points): 53 s on 4 vCPUs (AMD EPYC).", "r²SCAN+rVV10 single point with independent-particle optics (12 atoms, 48 k-points, 1 k-point for the optics, 27 empty bands): 31 s on 4 vCPUs (AMD EPYC).", "Together these used 11 vCPU-minutes."]}}